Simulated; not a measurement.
{"material": "amorphous SiO₂/largely crystalline HfO₂ with an oxide layer of 75% Zr and 25% Nb", "family": "dipole layers between amorphous silica and largely crystalline hafnia", "design": {"dopant": "Nb", "codopant": "Zr", "share": 75}, "added_cations_1e14_per_cm2": {"Nb": 1.81, "Zr": 5.44}, "method": "Learned potentials made this structure. NEP89 quenched the two films, and PET-MAD relaxed them, and then, with every mass set to 25 u, melted the middle of the stack at 5000 K, held it at 3200 K for 4.5 ps, cooled it to 1400 K in 9 ps and then to 100 K, and relaxed it. r²SCAN at 500 eV (PAW, Γ point, dipole correction) then relaxed it for up to 12 steps, towards 0.12 eV/Å. Atoms tagged 0 stayed where the potentials put them, and those tagged 2 moved as one body. The undoped stacks' and crystalline oxides' values were calculated beforehand in the DFT code, with the same PAW files. A threshold shift is the vacuum step of a blank, which is the same stack with a layer of HfO₂, less this stack's.", "check_against_measurements": "This method missed its check: for six elements, differences between mean shifts were 0.32 V off, where 0.25 was allowed and predicting no change gives 0.44. That supports a large change's direction, and not its size. The other quantities are unchecked. No measured shift was compared for Nb. No measured shift was compared for Zr.", "limits": "There is no silicon channel, gate metal or fixed charge, and the layer was put at the interface by hand. The potentials have no explicit long-range electrostatics. PET-MAD's energies favour large dipoles more than r²SCAN's do, so it probably exaggerates differences between layers. The slab's free faces can set its gap. The melt's height is fixed by an assumed volume for each oxide, which the added thickness mostly repeats.", "note": "This is one small glass. Its step scatters from glass to glass by 0.6 to 1.2 V, depending on the layer, so only the mean of many is a prediction. A state's shares are as the DFT code divides it among the atoms, and another division would give other shares.", "zero_of_the_shifts": "The blank only adds HfO₂ to HfO₂, which should shift nothing, yet its vacuum step lies 0.26 ± 0.05 V from that of the stack with no layer, for an unknown cause. So the zero of these shifts is unsure by about that much, and those from the blank were mostly more negative than the measured ones. This layer's mean shift is negative from the blank and positive from the stack with no layer, so the calculation doesn't show which way it moves a threshold.", "threshold_shift_of_all_cells_V": {"mean": -0.087, "standard_error": 0.065, "cells": 128, "mean_from_the_stack_with_no_layer": 0.178}, "r2SCAN": {"vacuum_step_hafnia_less_silica_eV": -2.767, "slab_gap_eV": 1.809, "highest_filled_state_shares": {"O": 0.95, "Si": 0.05, "Hf": 0.0, "Zr": 0.0, "Nb": 0.0}, "lowest_empty_state_shares": {"O": 0.3, "Si": 0.0, "Hf": 0.04, "Zr": 0.06, "Nb": 0.59}, "threshold_shift_V": 2.033, "largest_force_left_eV_per_angstrom": 0.099, "dopants": {"Nb": {"effective_coordination_number": 4.83, "oxygen_bond_angstrom": 1.939, "share_of_its_oxygens_on_Si": 0.3, "share_of_its_oxygens_on_Hf": 0.6}, "Zr": {"effective_coordination_number": 5.37, "oxygen_bond_angstrom": 2.084, "share_of_its_oxygens_on_Si": 0.35, "share_of_its_oxygens_on_Hf": 0.58}}, "Si_O_Si_bridges": 42, "oxygens_on_one_Si": 13, "O_O_bonds": 0}, "structure_from_the_learned_potentials": {"cell_angstrom": [10.5, 10.5, 29.0], "elements": "O O Si O O O O O O O Si O O O Si Si O O Si Si O O Si Si O O Si O Si Si O Si Si Si Si Si O Si Si O Si O Si O O O O O Si O O O O O O Si O O O O O O O Si O O Si O O O O O O Hf Hf Hf O O O Hf O O O O O Hf O O O Hf Hf Hf O O O Hf O O O O O Hf O O O O O O O Hf O O O O Hf O Hf O O Hf Hf O O O Hf O O O O O Hf O Hf Hf Hf Hf O Hf O O O Hf O Hf O O O O Zr Zr O Zr O O O O O O Nb O Nb O Zr O O O O Zr Zr", "tags": "1010001011010010111101101000001110001111111110101111000010000010000101112211222121112211111212222121121221212212111112122111222222211112111222211111111111111111111111111", "positions_angstrom": [[8.809, 9.167, 9.836], [10.096, 2.97, 5.95], [1.655, 10.211, 10.961], [10.276, 7.886, 8.073], [8.275, 9.634, 7.43], [0.673, 5.413, 7.192], [7.723, 3.613, 10.206], [6.567, 9.819, 5.285], [1.095, 6.133, 9.595], [0.165, 0.331, 15.633], [7.968, 6.648, 6.299], [6.66, 5.836, 13.109], [10.433, 0.871, 7.495], [6.603, 4.826, 8.291], [6.534, 6.953, 11.866], [10.237, 1.318, 5.94], [3.996, 4.155, 13.088], [7.992, 2.15, 14.284], [10.31, 4.676, 12.33], [2.069, 5.343, 10.641], [8.426, 7.992, 5.443], [2.45, 1.09, 10.973], [4.93, 3.523, 11.895], [3.906, 7.888, 7.849], [3.227, 6.418, 10.955], [9.047, 0.356, 5.316], [1.273, 0.52, 8.326], [5.052, 3.951, 6.47], [8.095, 9.594, 5.817], [8.754, 8.41, 8.382], [5.412, 4.665, 10.837], [3.746, 7.936, 10.891], [3.155, 2.334, 9.843], [2.573, 0.771, 5.786], [4.541, 2.48, 6.92], [5.128, 10.182, 5.95], [4.965, 10.495, 13.266], [1.593, 1.177, 15.624], [9.22, 10.498, 10.73], [7.612, 8.047, 12.507], [6.717, 4.85, 9.897], [5.166, 7.798, 11.708], [4.134, 0.275, 14.613], [2.628, 3.918, 10.185], [2.62, 8.969, 11.486], [2.347, 10.496, 7.222], [4.567, 9.635, 15.757], [4.578, 6.407, 7.7], [9.215, 3.066, 9.819], [1.309, 5.206, 12.115], [7.168, 6.328, 10.494], [10.058, 3.751, 11.033], [7.896, 7.128, 7.868], [5.435, 1.147, 6.632], [3.135, 2.264, 6.124], [9.962, 4.317, 6.912], [9.344, 1.443, 9.924], [4.354, 2.448, 8.527], [2.32, 7.533, 7.61], [6.473, 6.124, 5.942], [8.878, 5.3, 6.189], [1.109, 0.936, 5.105], [4.102, 8.407, 9.374], [0.96, 6.769, 8.086], [9.624, 3.639, 8.359], [4.681, 8.892, 6.836], [5.628, 5.337, 7.093], [1.856, 1.944, 8.825], [3.78, 10.468, 5.026], [0.108, 10.246, 11.6], [1.921, 8.259, 16.022], [1.197, 9.859, 9.421], [5.831, 5.695, 21.963], [7.086, 2.193, 23.544], [5.536, 2.648, 16.605], [5.895, 2.518, 19.904], [8.554, 5.697, 22.15], [5.831, 2.194, 21.962], [5.794, 0.444, 23.919], [6.496, 6.059, 16.482], [5.792, 7.45, 23.919], [8.75, 9.744, 16.905], [5.311, 5.346, 18.15], [2.055, 0.542, 20.109], [0.539, 3.946, 23.911], [9.67, 7.445, 22.437], [3.667, 3.845, 16.562], [10.305, 7.541, 20.049], [6.703, 0.985, 16.523], [3.317, 0.638, 18.694], [8.679, 1.058, 15.835], [7.088, 9.192, 23.544], [7.567, 10.172, 14.595], [3.306, 2.196, 22.159], [5.834, 9.19, 21.961], [9.668, 3.945, 22.436], [0.54, 0.445, 23.912], [7.339, 7.648, 19.878], [8.556, 9.194, 22.151], [4.668, 4.07, 20.289], [1.266, 2.741, 15.379], [4.418, 7.448, 22.449], [2.614, 6.33, 18.188], [8.235, 7.443, 23.967], [2.98, 3.945, 23.971], [4.424, 2.364, 18.404], [5.792, 3.948, 23.92], [9.191, 2.822, 16.745], [8.233, 3.945, 23.963], [1.83, 9.194, 23.544], [9.773, 4.196, 20.19], [0.538, 7.445, 23.912], [10.434, 4.861, 17.773], [0.706, 9.42, 18.05], [6.313, 5.84, 19.886], [7.729, 5.603, 18.072], [8.629, 3.905, 18.53], [0.582, 5.689, 21.955], [6.327, 4.184, 15.545], [1.832, 5.693, 23.543], [7.087, 5.695, 23.544], [2.018, 4.214, 19.735], [4.952, 0.506, 20.202], [7.248, 4.055, 20.222], [9.669, 0.446, 22.438], [3.303, 9.198, 22.158], [2.979, 0.446, 23.974], [3.304, 5.697, 22.157], [0.578, 2.193, 21.957], [8.235, 0.444, 23.966], [4.42, 0.446, 22.45], [6.949, 9.762, 18.538], [0.859, 9.5, 19.979], [5.599, 9.001, 19.784], [8.748, 8.74, 18.821], [4.42, 3.948, 22.447], [1.488, 5.437, 15.13], [3.502, 4.502, 18.514], [4.764, 7.255, 20.324], [0.58, 9.19, 21.957], [8.552, 2.194, 22.15], [1.832, 2.195, 23.543], [2.978, 7.445, 23.972], [0.62, 5.532, 19.606], [9.867, 3.832, 13.677], [7.184, 7.638, 15.36], [9.679, 7.517, 17.323], [7.956, 0.268, 11.709], [10.497, 4.301, 15.744], [3.569, 7.699, 17.026], [2.52, 0.437, 14.504], [6.573, 9.429, 16.364], [6.975, 2.702, 18.216], [9.557, 10.255, 20.007], [5.706, 7.794, 17.434], [4.656, 1.74, 15.111], [2.333, 1.014, 17.053], [6.281, 2.954, 12.701], [0.131, 8.738, 16.329], [3.824, 9.206, 18.566], [8.501, 7.195, 13.918], [4.418, 2.314, 11.012], [6.78, 0.83, 13.117], [4.402, 6.342, 15.65], [8.542, 5.498, 15.212], [9.289, 5.934, 12.619], [9.899, 8.199, 14.536], [3.316, 4.802, 14.84], [7.652, 4.117, 13.834]]}, "structure_after_r2SCAN": {"cell_angstrom": [10.5, 10.5, 29.0], "elements": "O O Si O O O O O O O Si O O O Si Si O O Si Si O O Si Si O O Si O Si Si O Si Si Si Si Si O Si Si O Si O Si O O O O O Si O O O O O O Si O O O O O O O Si O O Si O O O O O O Hf Hf Hf O O O Hf O O O O O Hf O O O Hf Hf Hf O O O Hf O O O O O Hf O O O O O O O Hf O O O O Hf O Hf O O Hf Hf O O O Hf O O O O O Hf O Hf Hf Hf Hf O Hf O O O Hf O Hf O O O O Zr Zr O Zr O O O O O O Nb O Nb O Zr O O O O Zr Zr", "tags": "1010001011010010111101101000001110001111111110101111000010000010000101112211222121112211111212222121121221212212111112122111222222211112111222211111111111111111111111111", "positions_angstrom": [[8.816, 9.142, 9.844], [10.096, 2.97, 5.95], [1.673, 10.206, 10.96], [10.276, 7.886, 8.073], [8.275, 9.634, 7.43], [0.673, 5.413, 7.192], [7.809, 3.658, 10.242], [6.567, 9.819, 5.285], [1.118, 6.12, 9.587], [0.389, 0.231, 15.456], [7.968, 6.648, 6.299], [6.7, 5.846, 13.082], [10.433, 0.871, 7.495], [6.603, 4.826, 8.291], [6.57, 6.949, 11.834], [10.237, 1.318, 5.94], [4.064, 4.083, 12.999], [8.058, 2.144, 14.241], [10.403, 4.54, 12.246], [2.123, 5.343, 10.604], [8.426, 7.992, 5.443], [2.452, 1.094, 10.984], [4.998, 3.464, 11.81], [3.906, 7.888, 7.849], [3.271, 6.42, 10.936], [9.047, 0.356, 5.316], [1.273, 0.52, 8.326], [5.052, 3.951, 6.47], [8.095, 9.594, 5.817], [8.754, 8.41, 8.382], [5.449, 4.63, 10.784], [3.777, 7.944, 10.88], [3.173, 2.314, 9.829], [2.573, 0.771, 5.786], [4.541, 2.48, 6.92], [5.128, 10.182, 5.95], [5.105, 10.227, 13.123], [1.805, 1.094, 15.487], [9.243, 10.477, 10.707], [7.734, 7.993, 12.422], [6.767, 4.854, 9.877], [5.2, 7.784, 11.702], [4.337, 0.108, 14.476], [2.687, 3.908, 10.192], [2.644, 8.965, 11.483], [2.347, 10.496, 7.222], [4.755, 9.549, 15.691], [4.578, 6.407, 7.7], [9.247, 3.017, 9.788], [1.339, 5.206, 12.07], [7.183, 6.336, 10.458], [10.194, 3.595, 10.976], [7.896, 7.128, 7.868], [5.435, 1.147, 6.632], [3.135, 2.264, 6.124], [9.962, 4.317, 6.912], [9.326, 1.399, 9.87], [4.354, 2.448, 8.527], [2.32, 7.533, 7.61], [6.473, 6.124, 5.942], [8.878, 5.3, 6.189], [1.109, 0.936, 5.105], [4.122, 8.418, 9.37], [0.96, 6.769, 8.086], [9.624, 3.639, 8.359], [4.681, 8.892, 6.836], [5.628, 5.337, 7.093], [1.851, 1.939, 8.838], [3.78, 10.468, 5.026], [0.124, 10.242, 11.597], [2.149, 8.147, 15.831], [1.208, 9.859, 9.423], [6.152, 5.569, 21.749], [7.407, 2.067, 23.33], [5.788, 2.562, 16.383], [6.184, 2.4, 19.678], [8.875, 5.571, 21.936], [6.152, 2.068, 21.748], [6.115, 0.318, 23.705], [6.729, 5.978, 16.342], [6.113, 7.324, 23.705], [8.993, 9.641, 16.718], [5.548, 5.293, 17.981], [2.313, 0.44, 19.929], [0.86, 3.82, 23.697], [9.991, 7.32, 22.223], [3.914, 3.727, 16.367], [10.61, 7.413, 19.859], [6.974, 0.894, 16.493], [3.576, 0.549, 18.531], [8.89, 0.973, 15.664], [7.409, 9.066, 23.33], [7.709, 10.134, 14.483], [3.627, 2.07, 21.944], [6.155, 9.065, 21.747], [9.989, 3.82, 22.222], [0.861, 0.319, 23.698], [7.63, 7.531, 19.689], [8.877, 9.069, 21.936], [4.963, 3.935, 20.08], [1.483, 2.654, 15.257], [4.739, 7.322, 22.235], [2.834, 6.216, 18.058], [8.556, 7.318, 23.753], [3.301, 3.82, 23.757], [4.693, 2.254, 18.194], [6.113, 3.822, 23.705], [9.454, 2.691, 16.631], [8.554, 3.82, 23.749], [2.152, 9.068, 23.33], [10.077, 4.084, 20.005], [0.859, 7.319, 23.698], [10.653, 4.794, 17.605], [0.919, 9.286, 17.852], [6.617, 5.724, 19.691], [7.98, 5.524, 17.921], [8.906, 3.824, 18.36], [0.903, 5.564, 21.741], [6.465, 4.159, 15.363], [2.153, 5.567, 23.329], [7.408, 5.57, 23.33], [2.297, 4.053, 19.528], [5.233, 0.388, 19.989], [7.546, 3.915, 20.05], [9.99, 0.32, 22.224], [3.624, 9.072, 21.944], [3.3, 0.32, 23.76], [3.625, 5.571, 21.943], [0.9, 2.068, 21.742], [8.556, 0.318, 23.752], [4.741, 0.32, 22.236], [7.264, 9.682, 18.418], [1.192, 9.346, 19.763], [5.865, 8.856, 19.553], [9.05, 8.646, 18.636], [4.741, 3.822, 22.233], [1.666, 5.364, 15.062], [3.78, 4.376, 18.33], [5.046, 7.114, 20.128], [0.902, 9.065, 21.742], [8.873, 2.069, 21.936], [2.154, 2.069, 23.329], [3.299, 7.32, 23.758], [0.932, 5.415, 19.395], [10.034, 3.702, 13.609], [7.385, 7.59, 15.251], [9.911, 7.414, 17.107], [7.996, 0.271, 11.697], [10.689, 4.183, 15.59], [3.775, 7.634, 16.897], [2.75, 0.38, 14.37], [6.802, 9.369, 16.253], [7.169, 2.768, 17.961], [9.898, 10.133, 19.839], [5.929, 7.76, 17.363], [5.058, 1.539, 14.846], [2.557, 0.917, 16.908], [6.371, 2.936, 12.599], [0.358, 8.631, 16.103], [3.984, 9.089, 18.458], [8.628, 7.108, 13.796], [4.472, 2.235, 10.979], [6.789, 0.822, 13.067], [4.622, 6.313, 15.553], [8.667, 5.425, 15.096], [9.211, 5.663, 12.502], [10.109, 8.037, 14.332], [3.506, 4.803, 14.73], [7.789, 4.087, 13.646]]}, "run_times": ["melt and quench of 2 cells with the learned potential PET-MAD, 64 runs (169 atoms): 2,537 to 5,374 s each on 4 vCPUs (AMD EPYC, Intel Xeon).", "r²SCAN relaxation, 128 runs (169 atoms): 93 to 1,081 s each on 16 vCPUs (AMD EPYC, Intel Xeon).", "HSE06 single point, 4 runs (169 atoms): 486 to 819 s each on 16 vCPUs (AMD EPYC, Intel Xeon)."]}